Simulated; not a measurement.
{"formula": "Mg4IrPt2", "space_group": "R-3m", "property": "orbital make-up of the electronic states", "method": {"name": "r²SCAN, with Löwdin's projections of the states", "program": "our DFT code", "known_error": "In our tests on 61 crystals, our DFT code and VASP agreed within 0.05 eV on a centre and 1 point on a share nine times in ten, but another choice of orbitals often changes a share by 10 to 60% of itself, and typically moves a centre by 0.1 eV, or by 0.3 for an early metal's d and 0.7 for a metal's p."}, "notes": ["Our DFT code projects the states on free atoms' orbitals, made orthogonal by Löwdin's method, and our own script averages over energy, so counts and shares are approximate.", "A shell's centre is the mean energy of the middle 80% of its filled states, over all its element's atoms, and its marks are the means around their 10% and 90% points. Its count includes its share of the bonds, so a formally empty shell has one too.", "Energies are from the Fermi level, and states are counted down to −12 eV. A shell may have gaps between its marks, so its centre is a mean and needn't be a level. Weight in a distant band can pull a mark far out, and the centre too.", "Densities of states are of both spins, and are converged to about 5%, except beside narrow peaks and in dips. Those at the Fermi level are averaged over about 0.1 eV, so beside a steep edge they take in its tail.", "These states are calculated without spin–orbit coupling, which would split Ir 5d and Pt 5d."], "caution": "Some of these results are doubtful; see the notes after them.", "structure": {"cell": {"a": 4.452, "c": 20.964}, "sites": [["Mg", "6c", 0, 0, 0.1279], ["Mg", "6c", 0, 0, 0.3817], ["Ir", "3a", 0, 0, 0], ["Pt", "6c", 0, 0, 0.2546]], "relaxed_in": "r²SCAN", "starting_structure": "a calculated one from the Alexandria database"}, "values": {"filled_shells": {"Ir 5d": {"electrons_per_atom": 8.7, "centre_eV": -1.95, "lower_mark_eV": -4.2, "upper_mark_eV": -0.7}, "Pt 5d": {"electrons_per_atom": 9.5, "centre_eV": -3.12, "lower_mark_eV": -4.2, "upper_mark_eV": -1.5}}, "states_at_the_fermi_level_per_eV_per_atom": 0.25, "mean_states_per_eV_per_atom_in_ranges_from_the_fermi_level": {"−1.5 to 0 eV": 0.81, "−0.3 to 0 eV": 0.27, "0 to 0.3 eV": 0.3, "0 to 1.5 eV": 0.33}, "shares_at_the_fermi_level_percent": {"Ir 5d": 26, "Pt 5d": 10, "the rest": 64}, "states_at_the_fermi_level_per_eV_per_atom_of_its_element": {"Ir 5d": 0.47, "Pt 5d": 0.085}}, "ground_state": {"method": "r²SCAN", "program": "our DFT code", "energy_above_hull_meV_per_atom": 80, "magnetic_order": "none"}, "notes_on_the_results": {"notes": ["Within 1.5 eV of the Fermi level the density of states, per eV and atom and averaged over about 0.1 eV, is highest (1.23) at −1.25 eV. It stays above half of that from −1.63 to −0.58 eV, which reaches beyond those 1.5 eV. Within 1.5 eV of the Fermi level it is lowest (0.22) at the upper end of that range.", "The rest of the states lies in shells that aren't named, such as most elements' outer s, or in no orbital, as between the atoms. At the Fermi level it is so large that the named shells are a poor description. Most metals' empty p shells aren't projected on, so their neighbours' counts and shares take in part of that weight."]}, "run_times": {"this_property": ["Our DFT code, r²SCAN single point with density of states (7 atoms, 9×9×9 k-mesh, 17×17×17 k-mesh for the density of states): 16 s on 16 vCPUs (AMD EPYC)."]}}